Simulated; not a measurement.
{"fragment": "SiH3N(CH3)2", "formula": "SiC2H9N", "covered_by": "(EtCp)*, 3 in the cell, or 1.9 a nm²", "abbreviations": {"EtCp": "ethylcyclopentadienyl, C7H9"}, "face": "NiSi(111)", "about": "Part of a network of reactions for the thermal atomic layer deposition of NiSi on itself. The slab was cut from the crystal at rev-vdW-DF2's lattice (a = 5.156, b = 3.364, c = 5.600 Å), and is 8.2 Å thick, with its lowest 57% of atoms held and Ni and Si outermost. In rev-vdW-DF2 it had the lowest surface energy, by only 1 to 3%, of 39 endings of 9 low-index faces that aren't polar, each in its smallest cell, at chemical potentials midway between those of the film's equilibria with its two neighbouring solids. In rev-vdW-DF2's tests of this slab with Cl, CO and an adatom, a finer k-mesh than the energies' moved an energy of adsorption by up to 0.01 eV (0.8%), a wider cell (where the site was the same) by 0.009 eV (0.7%), and more held layers by 0.03 eV (2.3%), where the percentages are of those energies' mean size.", "method": "Plane-wave PAW DFT in our DFT code. rev-vdW-DF2 made the structures and vibrations, from starts that learned potentials proposed, and r²SCAN+rVV10, optB88-vdW and RPBE are single points on those structures. optB88-vdW is close kin to rev-vdW-DF2, so their agreement shows little. RPBE has no dispersion, so it binds large fragments too weakly, to the slab and to each other. A star marks what is adsorbed. Energies are electronic, with no zero-point energy unless they say so. PET-MAD ran with D3 dispersion. The slab is Ni56Si64, with its lowest 68 atoms held, in a cell of 1.54 nm² by 27.5 Å, with a dipole correction. Its k-mesh is 2×2 shifted for structures and 3×3 shifted for energies, which are extrapolated from a Gaussian smearing of 0.2 eV. Each energy had a search for lower electronic states. rev-vdW-DF2's also tested for a magnet, and the other methods have spin only where it found one. In a bond or a structure the slab's atoms are marked (s) and the layer's (l), and z is from the slab's highest atom under the layer alone. Atoms count as bonded within 1.22 times the sum of their covalent radii plus 0.1 Å, and hollows of different stacking aren't told apart. Wavenumbers are with the slab held still, so by the reduced mass the stretch of a bond to one of its atoms is too low, by up to about half where that atom is much the lighter. The layer is held still too, so the stretch of a heavy atom's bond to one of its light atoms can be several times too low. The layer's copies are spectators, and whatever the equation names is added to them. Every structure has that same count, which stay whole on the slab but are arranged anew, and its energy is taken against the layer alone, as its own search arranged it, which needn't be the lowest way. What is added can squeeze the spectators into the rest of a small cell, which can cost more than on a wide face at this coverage. Only a metal atom that is added, bare or in a complex, may bond to spectators, and not if one of its ligands is their like. Any other bond to one counts as another species, and so as another step. Whether such a layer would form, or last at a process's temperature, isn't tested here.", "the_layer_alone_in_rev-vdW-DF2": {"copies_by_their_bonds": {"C to 1 Si (×3)": 3}}, "known_errors": ["Against 9 binding energies of H, O and small molecules on Ru, Rh and Ir, derived from measurements, the mean absolute error was 0.33 eV (29% of the mean size) in rev-vdW-DF2, 0.49 (43%) in r²SCAN+rVV10, 0.33 (29%) in optB88-vdW and 0.29 (25%) in RPBE. In rev-vdW-DF2, all of them were too strong. RPBE's error is mostly that of NH₃ and two alkanes, which it binds too weakly or not at all. In rev-vdW-DF2, 7 differences between them of over 0.2 eV (0.61 on average) were 25% off, and 100% had the right sign. So rev-vdW-DF2 missed our pass mark (0.2 eV and 25%, with differences under 50% off and 85% right in sign). Trends between faces are barely tested. No measured case had a halogen, a precursor or a large ligand, or was on Mo or a compound.", "That check is of clean faces. Among spectators only two values were checked, water's binding among O on Ru and CO's barrier to burning among O on Rh (with 0.44 of a layer, against the measured 0.5), and the mean absolute error was 0.18 eV (20% of the mean size) in rev-vdW-DF2, 0.33 (37%) in r²SCAN+rVV10, 0.18 (21%) in optB88-vdW and 0.27 (30%) in RPBE. These are too few for a pass.", "A lower arrangement may exist. A fragment that is no step's reactant has seldom had such a start.", "Of 161 random states and tops on covered faces, a search twice as long from another seed found one lower by over 0.1 eV for 29 (18%), by 1.12 eV at most, and only a higher one for 25. It found one for 1 of the 2 that had none.", "In 14 random cases with no spin in the narrower cells, VASP's r²SCAN+rVV10 gave the saddles' heights over their two ends within 0.008 eV of this program's on average (1.0% of their mean size), and 0.04 eV at worst."], "search": "The learned potential PET-MAD relaxed 56 starts, and then 48 changes to the lowest. The starts brought the free molecule down onto the layer or into a hole in it, or took its poses from the clean face, so a lower form may lie behind a barrier. Another learned potential relaxed the lowest again. DFT relaxed 5 of the proposed structures.", "reaction": "SiH3N(CH3)2(g) → SiH3N(CH3)2*", "its_energy_eV": {"covered": {"rev-vdW-DF2": -0.74, "r²SCAN+rVV10": -0.89, "optB88-vdW": -0.86, "RPBE": 0.6, "range": "1.49 eV, 193% of their mean size (0.15 eV without RPBE)", "signs": "differ, but only by RPBE's"}, "clean": {"rev-vdW-DF2": -1.21, "r²SCAN+rVV10": -1.4, "optB88-vdW": -1.24, "RPBE": -0.09}}, "rise_from_the_clean_face_eV": {"rev-vdW-DF2": 0.47, "r²SCAN+rVV10": 0.5, "optB88-vdW": 0.38, "RPBE": 0.69, "range": "0.31 eV, 61% of their mean size (0.12 eV without RPBE)", "signs": "agree"}, "entrance": "PET-MAD pressed the molecule through the layer onto the slab and lifted it off in several ways, and DFT relaxed only the highest point of the lowest one or two, with the height of its centre held and springs that keep its bonds from stretching far, which can raise it. A point whose layer then moved by over 0.8 Å is passed over, so the easiest way in may be lower. It lay 6.4 Å from the slab, and at -0.07 eV against the free molecule in rev-vdW-DF2. So no clear barrier over the gas was seen, but the potential may hide one further in. The layer moved by up to 0.7 Å in that relaxation, so a point further in may lie higher.", "in_rev-vdW-DF2": {"bonded": "N to 1 Si", "bonded_on_the_clean_face": "N to 1 Si", "bonds_to_the_slab_Å": {"N5–Si(s)": [2.06]}, "own_bonds_Å": {"C1–N5": 1.5, "N5–C6": 1.49, "N5–Si10": 1.84, "Si10–H11": 1.48, "Si10–H12": 1.48, "Si10–H13": 1.5}, "bader_charge_e": -0.06, "bader_charges_e": {"C1": 0.25, "N5": -1.48, "C6": 0.25, "Si10": 2.69}, "work_function_eV": {"the_layer_alone": 3.83, "with_it": 3.5}, "wavenumbers_cm-1": "74 88 98 138 184 209 241 268 295 309 335 437 572 610 654 835 860 880 917 994 1079 1093 1152 1201 1379 1405 1413 1418 1432 1437 2100 2190 2251 2913 2924 2993 3000 3010 3072", "to_the_nearest_spectators_Å": ["H8–H(l) 1.83", "H12–H(l) 1.97", "H2–H(l) 2.30"], "structure_Å": "C1 0.00 0.00 2.64; H2 0.03 -1.09 2.48; H3 0.87 0.44 2.13; H4 0.03 0.22 3.72; N5 -1.26 0.55 2.04; C6 -1.43 1.98 2.43; H7 -1.35 2.09 3.52; H8 -0.65 2.58 1.94; H9 -2.41 2.34 2.08; Si10 -2.64 -0.38 2.82; H11 -3.94 0.24 2.46; H12 -2.50 -1.82 2.53; H13 -2.35 -0.12 4.27; Si(s) -1.04 0.41 0.00; H(l) 0.69 3.81 2.12; H(l) -2.35 -3.77 2.29; H(l) 1.82 -2.48 2.06"}, "notes": ["Some of the clean face's values are from a cell of another width."], "doubts": ["Some of these results are doubtful; see the notes after them."], "notes_on_the_results": {"doubts": ["In rev-vdW-DF2 1 of 5 starts of SiH3N(CH3)2* on the clean face didn't stay as they were. The lowest of those became SiH2N(CH3)2* + H*, 0.48 eV below the given state, which may be short-lived.", "On PET-MAD 13 of 112 starts of SiH3N(CH3)2* on the clean face broke up, so it may split as it lands. Its state is only the lowest that stayed whole."]}, "run_times": ["a search for a fragment's layers with the learned potential PET-MAD (200 atoms): 2,948 s on 16 vCPUs (AMD EPYC).", "anneals by molecular dynamics, and relaxations with a learned potential, and not DFT (168 atoms): 89 s on one shared H100.", "relaxations with a learned potential, and not DFT, 2 runs (168 to 181 atoms): 2 to 3 s each on one shared H100.", "rev-vdW-DF2 relaxation of a slab in our DFT code, 10 runs (168 to 181 atoms): 257 to 1,197 s each on 16 vCPUs (AMD EPYC, Intel Xeon).", "rev-vdW-DF2 single point on a slab in our DFT code, with a search for lower electronic states, 5 runs (168 to 181 atoms): 46 to 1,827 s each on 16 vCPUs (AMD EPYC, Intel Xeon).", "a search for a fragment's poses with the learned potential PET-MAD (133 atoms): 1,913 s on 16 vCPUs (Intel Xeon).", "a search for a fragment's poses among spectators with the learned potential PET-MAD (181 atoms): 1,801 s on 16 vCPUs (AMD EPYC).", "r²SCAN+rVV10 single point on a slab in our DFT code, with a search for lower electronic states, 4 runs (168 to 181 atoms): 320 to 475 s each on 16 vCPUs (AMD EPYC).", "optB88-vdW single point on a slab in our DFT code, with a search for lower electronic states, 4 runs (168 to 181 atoms): 131 to 266 s each on 16 vCPUs (AMD EPYC, Intel Xeon).", "RPBE single point on a slab in our DFT code, with a search for lower electronic states, 4 runs (168 to 181 atoms): 120 to 381 s each on 16 vCPUs (AMD EPYC, Intel Xeon).", "rev-vdW-DF2 force constants of an adsorbate by finite differences in our DFT code, 3 runs (181 atoms): 1,055 to 2,988 s each on 16 vCPUs (AMD EPYC, Intel Xeon).", "rev-vdW-DF2 relaxation with a molecule's height held in our DFT code, with the learned potential PET-MAD choosing the steps, 2 runs (181 atoms): 255 to 417 s each on 16 vCPUs (Intel Xeon).", "a run of our DFT code that needed more memory (181 atoms): 258 s on 16 vCPUs (AMD EPYC).", "rev-vdW-DF2 single point on a slab in our DFT code, with a search for lower electronic states (181 atoms): 474 s on 32 vCPUs (Intel Xeon)."]}